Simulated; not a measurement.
{"material": "amorphous Al₀.₇Zr₀.₃O₁.₂N₀.₃ on Ge", "family": "amorphous insulators on silicon, germanium and other cubic channels", "design": {"channel": "Ge", "host": "Al", "guest": "Zr", "share": 0.3, "nitrogen": 0.2}, "what": "one periodic stack of amorphous Al₀.₇Zr₀.₃O₁.₂N₀.₃ and Ge(001), with two interfaces", "formula": "Al40Zr17Ge88N20O80", "method": "A stack is periodic, with two abrupt interfaces on Ge(001), and has no native oxide, interlayer, hydrogen or fixed charge. The insulator has just enough extra anions to take the electrons of the faces' cut bonds. The insulator was melted and quenched between the faces by the learned potential PET-MAD, with every mass set to 25 u, under restraints that keep the channel whole, its back bonds free of anions, the anions apart and the film unpolarised. Then r²SCAN relaxed it for up to about eight steps at one k-point, with the channel's inner planes held, and lined up the two sides by the potentials at their atoms. The insulator's edges are medians over 6 cells of the glass alone, which PET-MAD quenched and r²SCAN relaxed. They are from PBE0 with 1/ε∞ of exact exchange, in one snapshot of PET-MAD's zero-point and 300 K vibrations. The channel's edges are HSE06's at r²SCAN's lattice, with the valence edge raised as spin–orbit coupling raises r²SCAN's. The code is our DFT code, but for the channel's lattice and spin–orbit shift and the glass's ε∞, which are VASP's.", "check_against_measurements": {"summary": "This method failed its check, against internal photoemission from one group on 12 channels and photoemission from seven groups on silicon. Between channels, a change in the insulator's conduction edge over the channel's valence edge was 0.68 eV off (root mean square), where 0.5 was allowed and predicting no change gives 0.70. A change of insulator was 0.69 eV off for electrons, against 0.64, and 0.87 for holes, against 0.92. Without silica, both were about twice as far off as predicting no change. Against internal photoemission, the conduction edges of insulators other than silica lay 0.5 eV too low on silicon, on average, and 0.5 eV too high on germanium. Barriers for holes were 0.7 eV too high on average, and Al₂O₃'s and HfO₂'s on silicon 0.9 to 2.3 eV too high. Nine of the alloy channels weren't compared, SiGe among them. The channel's gap, which the barrier for electrons subtracts, is unchecked, as are the density, the permittivity and the bonds.", "properties": {}}, "caveats": ["The potential feels no long-range field, and it sets where the ions near the interface end up, and so the interface's dipole. Melting eight pairs again in r²SCAN moved their mean barriers by up to 0.7 eV, and the standard errors leave that out.", "A stack has a gap if r²SCAN gives it over 0.3 eV at its one k-point. The others are averaged in, and the mean is unsound if they are the majority.", "By our own rule, a cell is partly crystallised if its cations' strongest Bragg peak is over half a perfect crystal's. Glassy ones have 0.15 to 0.4 of it, and some lie between.", "The hybrid's gaps of these glasses can miss those of real films by about 2 eV either way. Silica's is 9.9 eV against a measured 8.9 (Afanas'ev and Stesmans, 2000)."], "against_photoemission": "This very pair wasn't compared. In the check's Al₂O₃ on Ge, the insulator's conduction edge over the channel's valence edge is 0.58 eV above one group's measured value, and the barrier for holes is 0.48 eV above what follows from that group's gap of the insulator. Nitrogen moves the valence edge, and this design may miss by another amount.", "this_stack": {"electron_barrier_ev": 1.68, "hole_barrier_ev": 2.882, "r2scan_gap_at_one_k_point_ev": 0.415}, "mean_of_all_stacks": {"electron_barrier_ev": 2.016, "hole_barrier_ev": 2.547, "percent_with_a_gap": 70.0}, "partly_crystallised": false, "strongest_bragg_peak_of_the_cations": 0.183, "mean_atom_of_the_channel_faces": {"bonds_to_insulator_anions": 2.0, "bonds_to_insulator_cations": 0.125, "bonds_along_the_face": 0.0, "share_with_under_four_bonds": 0.125}, "largest_force_left_ev_angstrom": 0.086, "quench_ps": 14.1, "structure_from_learned_potential": {"lattice_angstrom": [[11.361, 0.0, 0.0], [0.0, 11.361, 0.0], [0.0, 0.0, 31.988]], "sites_fractional": [["Ge", 0.9729, 0.9712, 0.4487], ["Ge", 0.2788, 0.2618, 0.435], ["Ge", 0.9876, 0.4796, 0.4597], ["Ge", 0.2707, 0.7617, 0.4403], ["Ge", 0.4844, 0.932, 0.4584], ["Ge", 0.7825, 0.2468, 0.4487], ["Ge", 0.5355, 0.5625, 0.4419], ["Ge", 0.7588, 0.7605, 0.439], ["Ge", 0.1228, 0.3853, 0.4021], ["Ge", 0.3923, 0.1004, 0.4054], ["Ge", 0.1215, 0.8741, 0.4019], ["Ge", 0.3862, 0.6374, 0.3922], ["Ge", 0.6303, 0.3766, 0.4084], ["Ge", 0.885, 0.1204, 0.3986], ["Ge", 0.6213, 0.8774, 0.3976], ["Ge", 0.8864, 0.6155, 0.4032], ["Ge", 0.0068, 0.2529, 0.3559], ["Ge", 0.2507, 0.9997, 0.3578], ["Ge", 0.0004, 0.7464, 0.3568], ["Ge", 0.2517, 0.5025, 0.3556], ["Ge", 0.5045, 0.2485, 0.3601], ["Ge", 0.7499, 0.0044, 0.3555], ["Ge", 0.5082, 0.7579, 0.3504], ["Ge", 0.7507, 0.4985, 0.3583], ["Ge", 0.125, 0.125, 0.3108], ["Ge", 0.375, 0.375, 0.3108], ["Ge", 0.125, 0.625, 0.3108], ["Ge", 0.375, 0.875, 0.3108], ["Ge", 0.625, 0.125, 0.3108], ["Ge", 0.875, 0.375, 0.3108], ["Ge", 0.625, 0.625, 0.3108], ["Ge", 0.875, 0.875, 0.3108], ["Ge", 0.0, 0.0, 0.2664], ["Ge", 0.25, 0.25, 0.2664], ["Ge", 0.0, 0.5, 0.2664], ["Ge", 0.25, 0.75, 0.2664], ["Ge", 0.5, 0.0, 0.2664], ["Ge", 0.75, 0.25, 0.2664], ["Ge", 0.5, 0.5, 0.2664], ["Ge", 0.75, 0.75, 0.2664], ["Ge", 0.125, 0.375, 0.222], ["Ge", 0.375, 0.125, 0.222], ["Ge", 0.125, 0.875, 0.222], ["Ge", 0.375, 0.625, 0.222], ["Ge", 0.625, 0.375, 0.222], ["Ge", 0.875, 0.125, 0.222], ["Ge", 0.625, 0.875, 0.222], ["Ge", 0.875, 0.625, 0.222], ["Ge", 0.0, 0.25, 0.1776], ["Ge", 0.25, 0.0, 0.1776], ["Ge", 0.0, 0.75, 0.1776], ["Ge", 0.25, 0.5, 0.1776], ["Ge", 0.5, 0.25, 0.1776], ["Ge", 0.75, 0.0, 0.1776], ["Ge", 0.5, 0.75, 0.1776], ["Ge", 0.75, 0.5, 0.1776], ["Ge", 0.125, 0.125, 0.1332], ["Ge", 0.375, 0.375, 0.1332], ["Ge", 0.125, 0.625, 0.1332], ["Ge", 0.375, 0.875, 0.1332], ["Ge", 0.625, 0.125, 0.1332], ["Ge", 0.875, 0.375, 0.1332], ["Ge", 0.625, 0.625, 0.1332], ["Ge", 0.875, 0.875, 0.1332], ["Ge", 0.9914, 0.0043, 0.0883], ["Ge", 0.2478, 0.2594, 0.0847], ["Ge", 0.9955, 0.5039, 0.0858], ["Ge", 0.2515, 0.7529, 0.0919], ["Ge", 0.5026, 0.9964, 0.087], ["Ge", 0.7516, 0.2489, 0.0853], ["Ge", 0.504, 0.4936, 0.0883], ["Ge", 0.7504, 0.7526, 0.0853], ["Ge", 0.1209, 0.3927, 0.0361], ["Ge", 0.3833, 0.1292, 0.0438], ["Ge", 0.109, 0.8609, 0.0504], ["Ge", 0.3856, 0.6354, 0.0502], ["Ge", 0.6262, 0.3729, 0.0399], ["Ge", 0.8645, 0.1168, 0.0374], ["Ge", 0.6235, 0.8743, 0.0383], ["Ge", 0.8723, 0.6264, 0.0387], ["Ge", 0.007, 0.2378, 0.9944], ["Ge", 0.2255, 0.01, 0.0143], ["Ge", 0.0012, 0.7546, 0.9892], ["Ge", 0.2416, 0.5608, 0.0017], ["Ge", 0.5203, 0.2291, 0.9937], ["Ge", 0.7214, 0.0092, 0.9866], ["Ge", 0.5189, 0.719, 0.9958], ["Ge", 0.7297, 0.5116, 0.9919], ["O", 0.4221, 0.7677, 0.9544], ["Al", 0.1713, 0.75, 0.7916], ["Al", 0.3507, 0.3158, 0.5121], ["O", 0.3648, 0.4791, 0.6275], ["Zr", 0.401, 0.7054, 0.8676], ["O", 0.46, 0.926, 0.7488], ["O", 0.6829, 0.6876, 0.5491], ["Al", 0.2735, 0.8039, 0.9507], ["O", 0.6014, 0.4081, 0.6124], ["Al", 0.266, 0.1261, 0.6626], ["O", 0.1384, 0.1323, 0.9909], ["O", 0.2592, 0.8057, 0.8954], ["O", 0.4591, 0.595, 0.5707], ["Al", 0.6161, 0.623, 0.9111], ["Al", 0.9037, 0.8762, 0.9282], ["N", 0.2161, 0.598, 0.7747], ["Al", 0.0993, 0.9484, 0.7146], ["O", 0.4819, 0.6829, 0.7353], ["O", 0.0359, 0.9462, 0.8988], ["Al", 0.9161, 0.8278, 0.826], ["O", 0.0469, 0.0387, 0.4923], ["O", 0.7752, 0.466, 0.6746], ["Al", 0.7097, 0.7093, 0.841], ["Al", 0.3231, 0.8769, 0.5437], ["N", 0.1525, 0.5304, 0.6006], ["Al", 0.135, 0.4721, 0.8863], ["O", 0.447, 0.0594, 0.8149], ["Zr", 0.5383, 0.7181, 0.5223], ["Al", 0.8257, 0.2123, 0.5444], ["O", 0.4587, 0.2899, 0.9478], ["Al", 0.7285, 0.6134, 0.6747], ["O", 0.845, 0.2357, 0.7268], ["O", 0.5, 0.5361, 0.8883], ["Zr", 0.5561, 0.2301, 0.613], ["N", 0.622, 0.6183, 0.9686], ["O", 0.2482, 0.1394, 0.891], ["O", 0.5694, 0.1401, 0.7294], ["Zr", 0.5337, 0.4273, 0.8158], ["O", 0.1013, 0.7454, 0.6388], ["O", 0.4623, 0.8473, 0.569], ["O", 0.7049, 0.7117, 0.7174], ["Al", 0.6729, 0.8973, 0.8911], ["Zr", 0.7898, 0.3817, 0.6138], ["Al", 0.759, 0.0248, 0.6092], ["O", 0.6018, 0.053, 0.6033], ["O", 0.3476, 0.5273, 0.9633], ["N", 0.9393, 0.7176, 0.9373], ["O", 0.9426, 0.9825, 0.8121], ["O", 0.4658, 0.3002, 0.6705], ["O", 0.9802, 0.8543, 0.7073], ["O", 0.9299, 0.3123, 0.5674], ["O", 0.2546, 0.573, 0.873], ["Al", 0.8765, 0.5824, 0.9187], ["Al", 0.2678, 0.4991, 0.8226], ["Al", 0.3116, 0.146, 0.5754], ["N", 0.2375, 0.1657, 0.7951], ["N", 0.7558, 0.9405, 0.9378], ["Zr", 0.3485, 0.1914, 0.8417], ["O", 0.2844, 0.0303, 0.5384], ["Al", 0.3697, 0.6669, 0.7725], ["O", 0.2497, 0.6629, 0.5423], ["O", 0.8519, 0.6913, 0.8106], ["Al", 0.2852, 0.5733, 0.4983], ["N", 0.0786, 0.3555, 0.7486], ["Al", 0.7425, 0.8515, 0.6865], ["O", 0.9777, 0.91, 0.9776], ["O", 0.9821, 0.7295, 0.5612], ["O", 0.5569, 0.2696, 0.8477], ["Al", 0.3082, 0.5391, 0.5758], ["N", 0.8471, 0.8797, 0.4696], ["N", 0.99, 0.2229, 0.9362], ["O", 0.5754, 0.6164, 0.6563], ["O", 0.2004, 0.6297, 0.4588], ["N", 0.1934, 0.9871, 0.6693], ["Al", 0.0164, 0.3525, 0.8048], ["O", 0.8818, 0.3588, 0.4661], ["Zr", 0.731, 0.12, 0.7053], ["Al", 0.1744, 0.2195, 0.7463], ["O", 0.2386, 0.954, 0.9606], ["Al", 0.6575, 0.1555, 0.8497], ["O", 0.9964, 0.1982, 0.8173], ["O", 0.0643, 0.5955, 0.6985], ["O", 0.2332, 0.2219, 0.4892], ["O", 0.7247, 0.1183, 0.7982], ["N", 0.3312, 0.7856, 0.8115], ["O", 0.7023, 0.2647, 0.5718], ["N", 0.3625, 0.8363, 0.4831], ["Al", 0.1573, 0.1116, 0.518], ["O", 0.8454, 0.0717, 0.5677], ["O", 0.7904, 0.9908, 0.6608], ["O", 0.13, 0.423, 0.833], ["O", 0.0656, 0.7746, 0.8319], ["N", 0.5914, 0.921, 0.4997], ["O", 0.4169, 0.5719, 0.8129], ["O", 0.988, 0.4863, 0.8989], ["Zr", 0.3776, 0.4182, 0.9177], ["Al", 0.4641, 0.2493, 0.7237], ["Al", 0.325, 0.3646, 0.6646], ["O", 0.821, 0.5348, 0.5921], ["Zr", 0.7529, 0.9766, 0.5149], ["O", 0.0842, 0.0836, 0.744], ["O", 0.8831, 0.5095, 0.7504], ["O", 0.3587, 0.3755, 0.843], ["Al", 0.1414, 0.869, 0.8677], ["O", 0.5844, 0.8472, 0.6577], ["O", 0.1624, 0.2003, 0.5658], ["Zr", 0.3236, 0.9594, 0.7839], ["O", 0.9652, 0.3559, 0.6466], ["O", 0.8097, 0.8416, 0.8663], ["Zr", 0.2153, 0.6009, 0.658], ["N", 0.6601, 0.5615, 0.801], ["O", 0.4401, 0.5809, 0.4883], ["O", 0.2162, 0.8447, 0.5834], ["N", 0.6316, 0.6797, 0.4631], ["N", 0.3339, 0.7377, 0.6594], ["Al", 0.4863, 0.7348, 0.6796], ["O", 0.1812, 0.9751, 0.8312], ["O", 0.7263, 0.8833, 0.5838], ["O", 0.7542, 0.6057, 0.8842], ["N", 0.5788, 0.7596, 0.8799], ["O", 0.7149, 0.9503, 0.7317], ["O", 0.1776, 0.6985, 0.9762], ["Al", 0.2271, 0.8537, 0.6399], ["O", 0.8009, 0.1919, 0.869], ["Al", 0.1433, 0.5021, 0.7365], ["O", 0.2124, 0.2751, 0.6414], ["O", 0.8848, 0.4118, 0.8272], ["O", 0.3929, 0.3477, 0.4603], ["O", 0.2842, 0.4441, 0.531], ["O", 0.6403, 0.8046, 0.7977], ["Zr", 0.6017, 0.9761, 0.7821], ["O", 0.4166, 0.2474, 0.5558], ["Al", 0.8243, 0.5363, 0.7996], ["O", 0.3771, 0.1165, 0.6233], ["Al", 0.1251, 0.7067, 0.5779], ["Al", 0.5718, 0.898, 0.604], ["O", 0.6209, 0.1261, 0.9715], ["O", 0.3027, 0.207, 0.7117], ["O", 0.1799, 0.8642, 0.7535], ["Al", 0.8638, 0.1174, 0.8231], ["N", 0.803, 0.4454, 0.9455], ["N", 0.7719, 0.1509, 0.4939], ["Zr", 0.0826, 0.35, 0.6002], ["Zr", 0.9107, 0.3865, 0.7098], ["Al", 0.6253, 0.6825, 0.7628], ["O", 0.2587, 0.4654, 0.6996], ["Zr", 0.8801, 0.3333, 0.9035], ["Al", 0.9825, 0.7287, 0.6771], ["N", 0.8318, 0.7268, 0.6527], ["O", 0.6249, 0.0081, 0.8579], ["Zr", 0.1227, 0.0884, 0.9276], ["O", 0.211, 0.3756, 0.9174], ["Zr", 0.8266, 0.7098, 0.5858], ["Al", 0.5146, 0.5306, 0.6164], ["O", 0.4803, 0.3548, 0.7632], ["O", 0.7037, 0.2137, 0.651], ["Al", 0.0878, 0.0726, 0.8023]]}, "structure_after_r2scan": {"lattice_angstrom": [[11.361, 0.0, 0.0], [0.0, 11.361, 0.0], [0.0, 0.0, 31.988]], "sites_fractional": [["Ge", 0.969, 0.9688, 0.4492], ["Ge", 0.2739, 0.2621, 0.4358], ["Ge", 0.9812, 0.4761, 0.4646], ["Ge", 0.2675, 0.7574, 0.4418], ["Ge", 0.4813, 0.929, 0.4604], ["Ge", 0.7778, 0.245, 0.4499], ["Ge", 0.534, 0.5615, 0.4429], ["Ge", 0.7573, 0.7557, 0.4407], ["Ge", 0.1167, 0.3883, 0.4033], ["Ge", 0.3874, 0.1012, 0.4048], ["Ge", 0.119, 0.8709, 0.4028], ["Ge", 0.3846, 0.6372, 0.3931], ["Ge", 0.629, 0.3747, 0.4087], ["Ge", 0.8828, 0.1209, 0.3995], ["Ge", 0.6203, 0.8771, 0.398], ["Ge", 0.887, 0.6109, 0.4037], ["Ge", 0.0064, 0.2527, 0.3565], ["Ge", 0.2478, 0.997, 0.3579], ["Ge", 0.9979, 0.7441, 0.3572], ["Ge", 0.2503, 0.5007, 0.3564], ["Ge", 0.5036, 0.2476, 0.3603], ["Ge", 0.7499, 0.0042, 0.3558], ["Ge", 0.5073, 0.7569, 0.3512], ["Ge", 0.7497, 0.4981, 0.3588], ["Ge", 0.125, 0.125, 0.3108], ["Ge", 0.375, 0.375, 0.3108], ["Ge", 0.125, 0.625, 0.3108], ["Ge", 0.375, 0.875, 0.3108], ["Ge", 0.625, 0.125, 0.3108], ["Ge", 0.875, 0.375, 0.3108], ["Ge", 0.625, 0.625, 0.3108], ["Ge", 0.875, 0.875, 0.3108], ["Ge", 0.0, 0.0, 0.2664], ["Ge", 0.25, 0.25, 0.2664], ["Ge", 0.0, 0.5, 0.2664], ["Ge", 0.25, 0.75, 0.2664], ["Ge", 0.5, 0.0, 0.2664], ["Ge", 0.75, 0.25, 0.2664], ["Ge", 0.5, 0.5, 0.2664], ["Ge", 0.75, 0.75, 0.2664], ["Ge", 0.125, 0.375, 0.222], ["Ge", 0.375, 0.125, 0.222], ["Ge", 0.125, 0.875, 0.222], ["Ge", 0.375, 0.625, 0.222], ["Ge", 0.625, 0.375, 0.222], ["Ge", 0.875, 0.125, 0.222], ["Ge", 0.625, 0.875, 0.222], ["Ge", 0.875, 0.625, 0.222], ["Ge", 0.0, 0.25, 0.1776], ["Ge", 0.25, 0.0, 0.1776], ["Ge", 0.0, 0.75, 0.1776], ["Ge", 0.25, 0.5, 0.1776], ["Ge", 0.5, 0.25, 0.1776], ["Ge", 0.75, 0.0, 0.1776], ["Ge", 0.5, 0.75, 0.1776], ["Ge", 0.75, 0.5, 0.1776], ["Ge", 0.125, 0.125, 0.1332], ["Ge", 0.375, 0.375, 0.1332], ["Ge", 0.125, 0.625, 0.1332], ["Ge", 0.375, 0.875, 0.1332], ["Ge", 0.625, 0.125, 0.1332], ["Ge", 0.875, 0.375, 0.1332], ["Ge", 0.625, 0.625, 0.1332], ["Ge", 0.875, 0.875, 0.1332], ["Ge", 0.992, 0.0035, 0.0886], ["Ge", 0.2468, 0.2593, 0.0853], ["Ge", 0.9945, 0.504, 0.0863], ["Ge", 0.2506, 0.7537, 0.0924], ["Ge", 0.5007, 0.9976, 0.0878], ["Ge", 0.7511, 0.2479, 0.086], ["Ge", 0.5027, 0.4937, 0.0894], ["Ge", 0.7486, 0.7526, 0.0864], ["Ge", 0.1197, 0.3923, 0.0365], ["Ge", 0.3784, 0.127, 0.044], ["Ge", 0.1081, 0.8593, 0.0501], ["Ge", 0.3837, 0.6339, 0.0516], ["Ge", 0.6226, 0.3716, 0.0412], ["Ge", 0.8635, 0.115, 0.0378], ["Ge", 0.6211, 0.8739, 0.0397], ["Ge", 0.8681, 0.6258, 0.0398], ["Ge", 0.0053, 0.2364, 0.996], ["Ge", 0.2212, 0.008, 0.0147], ["Ge", 0.9924, 0.7567, 0.9922], ["Ge", 0.2426, 0.5593, 0.0028], ["Ge", 0.5167, 0.2272, 0.996], ["Ge", 0.7188, 0.008, 0.9887], ["Ge", 0.5151, 0.7185, 0.9984], ["Ge", 0.7243, 0.511, 0.9944], ["O", 0.4181, 0.7706, 0.9582], ["Al", 0.1624, 0.7435, 0.7929], ["Al", 0.3459, 0.3115, 0.5133], ["O", 0.3578, 0.4758, 0.6292], ["Zr", 0.3931, 0.6999, 0.8677], ["O", 0.4525, 0.9177, 0.7503], ["O", 0.6769, 0.6813, 0.551], ["Al", 0.2693, 0.8002, 0.952], ["O", 0.5936, 0.4028, 0.6145], ["Al", 0.2573, 0.1208, 0.6639], ["O", 0.1344, 0.1306, 0.9921], ["O", 0.2541, 0.7999, 0.8967], ["O", 0.4525, 0.5919, 0.5725], ["Al", 0.6066, 0.6195, 0.9132], ["Al", 0.8961, 0.8738, 0.9304], ["N", 0.2072, 0.5912, 0.7765], ["Al", 0.0896, 0.9424, 0.716], ["O", 0.4749, 0.6751, 0.7367], ["O", 0.0288, 0.94, 0.9005], ["Al", 0.9078, 0.823, 0.8279], ["O", 0.0406, 0.0351, 0.4935], ["O", 0.768, 0.4613, 0.6771], ["Al", 0.7017, 0.7056, 0.8431], ["Al", 0.3167, 0.871, 0.5451], ["N", 0.1462, 0.5272, 0.6022], ["Al", 0.1274, 0.4679, 0.8885], ["O", 0.4355, 0.0516, 0.816], ["Zr", 0.5342, 0.7151, 0.5235], ["Al", 0.8183, 0.208, 0.5461], ["O", 0.4551, 0.2869, 0.9498], ["Al", 0.7211, 0.6084, 0.6759], ["O", 0.8358, 0.2304, 0.7293], ["O", 0.4919, 0.5319, 0.8898], ["Zr", 0.5479, 0.2251, 0.6148], ["N", 0.6161, 0.617, 0.9708], ["O", 0.2398, 0.1347, 0.8926], ["O", 0.5597, 0.1336, 0.7314], ["Zr", 0.5242, 0.4204, 0.817], ["O", 0.0944, 0.7404, 0.6406], ["O", 0.4557, 0.8439, 0.5707], ["O", 0.6991, 0.7053, 0.7193], ["Al", 0.6634, 0.8937, 0.8931], ["Zr", 0.7821, 0.3755, 0.616], ["Al", 0.7529, 0.0187, 0.6107], ["O", 0.5957, 0.0482, 0.606], ["O", 0.3468, 0.5236, 0.9642], ["N", 0.9315, 0.7155, 0.9407], ["O", 0.9343, 0.9777, 0.8145], ["O", 0.456, 0.2948, 0.6723], ["O", 0.9706, 0.8481, 0.709], ["O", 0.9218, 0.3074, 0.5698], ["O", 0.2464, 0.5676, 0.8743], ["Al", 0.8697, 0.5804, 0.921], ["Al", 0.2585, 0.493, 0.8241], ["Al", 0.3055, 0.141, 0.5763], ["N", 0.2265, 0.1614, 0.7972], ["N", 0.7479, 0.9374, 0.9394], ["Zr", 0.3382, 0.1852, 0.843], ["O", 0.277, 0.0245, 0.5399], ["Al", 0.3611, 0.6599, 0.7733], ["O", 0.2445, 0.6588, 0.5436], ["O", 0.8436, 0.686, 0.8127], ["Al", 0.284, 0.5695, 0.4996], ["N", 0.071, 0.3491, 0.7504], ["Al", 0.7363, 0.8466, 0.6882], ["O", 0.9672, 0.912, 0.9796], ["O", 0.9761, 0.7255, 0.5629], ["O", 0.5483, 0.2646, 0.8494], ["Al", 0.3019, 0.5353, 0.5772], ["N", 0.8422, 0.8778, 0.4706], ["N", 0.9825, 0.221, 0.9382], ["O", 0.5683, 0.6114, 0.6579], ["O", 0.1977, 0.6259, 0.4606], ["N", 0.1848, 0.9818, 0.6712], ["Al", 0.0072, 0.3478, 0.8065], ["O", 0.8755, 0.3564, 0.4688], ["Zr", 0.7216, 0.115, 0.7073], ["Al", 0.1654, 0.2122, 0.7478], ["O", 0.2308, 0.9502, 0.9613], ["Al", 0.6493, 0.1506, 0.8513], ["O", 0.9879, 0.1935, 0.8191], ["O", 0.0562, 0.5906, 0.7002], ["O", 0.2299, 0.2167, 0.49], ["O", 0.7157, 0.1122, 0.8], ["N", 0.3226, 0.7798, 0.812], ["O", 0.6958, 0.2581, 0.5744], ["N", 0.359, 0.8318, 0.4848], ["Al", 0.1522, 0.1076, 0.5188], ["O", 0.8384, 0.0673, 0.5694], ["O", 0.7823, 0.9872, 0.6627], ["O", 0.1211, 0.4169, 0.8352], ["O", 0.0575, 0.7693, 0.8336], ["N", 0.5885, 0.9118, 0.5016], ["O", 0.4079, 0.5661, 0.8143], ["O", 0.9815, 0.4846, 0.9015], ["Zr", 0.3712, 0.4123, 0.9191], ["Al", 0.4537, 0.2421, 0.725], ["Al", 0.3169, 0.3613, 0.6656], ["O", 0.8138, 0.5301, 0.5951], ["Zr", 0.7489, 0.9739, 0.516], ["O", 0.0759, 0.0763, 0.7462], ["O", 0.8785, 0.5006, 0.7538], ["O", 0.3499, 0.3699, 0.8445], ["Al", 0.1348, 0.8636, 0.8693], ["O", 0.5776, 0.842, 0.6594], ["O", 0.1568, 0.1969, 0.5668], ["Zr", 0.314, 0.9534, 0.7841], ["O", 0.9591, 0.3505, 0.6487], ["O", 0.7989, 0.8366, 0.8676], ["Zr", 0.2087, 0.5972, 0.6598], ["N", 0.6522, 0.5552, 0.8029], ["O", 0.4383, 0.5795, 0.4896], ["O", 0.2099, 0.8391, 0.585], ["N", 0.6317, 0.6755, 0.4648], ["N", 0.326, 0.7334, 0.6615], ["Al", 0.4789, 0.7302, 0.6809], ["O", 0.1742, 0.9685, 0.8323], ["O", 0.7193, 0.878, 0.5858], ["O", 0.7458, 0.6029, 0.8869], ["N", 0.5691, 0.7554, 0.8818], ["O", 0.7063, 0.9447, 0.7336], ["O", 0.1776, 0.6927, 0.978], ["Al", 0.2198, 0.8493, 0.6414], ["O", 0.7926, 0.1874, 0.8706], ["Al", 0.134, 0.4963, 0.7378], ["O", 0.2037, 0.2706, 0.6437], ["O", 0.8769, 0.4066, 0.8305], ["O", 0.3865, 0.3473, 0.4617], ["O", 0.2811, 0.4405, 0.5322], ["O", 0.6308, 0.7975, 0.7993], ["Zr", 0.5924, 0.9694, 0.784], ["O", 0.4112, 0.2425, 0.5572], ["Al", 0.8166, 0.5304, 0.8022], ["O", 0.3684, 0.1124, 0.6247], ["Al", 0.1196, 0.7011, 0.5791], ["Al", 0.5652, 0.893, 0.6057], ["O", 0.6181, 0.125, 0.9746], ["O", 0.2945, 0.197, 0.7138], ["O", 0.1704, 0.8562, 0.7545], ["Al", 0.8554, 0.1131, 0.8247], ["N", 0.7975, 0.4425, 0.9481], ["N", 0.7668, 0.1475, 0.4953], ["Zr", 0.0753, 0.346, 0.6015], ["Zr", 0.9026, 0.3796, 0.7116], ["Al", 0.618, 0.6753, 0.7642], ["O", 0.2504, 0.4606, 0.7011], ["Zr", 0.8717, 0.3314, 0.9056], ["Al", 0.9747, 0.7232, 0.6785], ["N", 0.824, 0.7223, 0.6542], ["O", 0.6143, 0.0037, 0.8597], ["Zr", 0.1133, 0.0842, 0.9291], ["O", 0.204, 0.3723, 0.92], ["Zr", 0.8207, 0.7042, 0.5872], ["Al", 0.5078, 0.5262, 0.6177], ["O", 0.4692, 0.3471, 0.765], ["O", 0.6934, 0.2122, 0.6542], ["Al", 0.0797, 0.0676, 0.8044]]}, "definitions": "The barrier for holes is the channel's valence edge less the insulator's, and that for electrons is the insulator's conduction edge less the channel's. By our own rule, the glass's valence edge passes over one filled level for every 20 anions, which in oxides usually puts it 0.2 to 0.7 eV under the highest, and with nitrogen can put it further. Its conduction edge passes over up to as many empty levels that are spread over fewer than ten atoms.", "run_times": ["r²SCAN and HSE06 on the channel's crystal in our DFT code (8 atoms): 44 s on 16 vCPUs (Intel Xeon).", "melt, quench and vibrations of the glass with PET-MAD, 6 runs (115 atoms): 2,243 to 3,361 s each on 4 vCPUs (AMD EPYC).", "r²SCAN relaxation of the glass in our DFT code, 6 runs (115 atoms): 124 to 427 s each on 16 vCPUs (AMD EPYC).", "levels of the glass in our DFT code, once with HSE06 and twice with dielectric-dependent PBE0, 6 runs (115 atoms): 169 to 324 s each on 16 vCPUs (AMD EPYC, Intel Xeon).", "melt and quench of the insulator on the channel with PET-MAD, 10 runs (245 atoms): 569 to 1,751 s each on 16 vCPUs (AMD EPYC, Intel Xeon).", "r²SCAN relaxation of the stack in our DFT code, 10 runs (245 atoms): 228 to 1,145 s each on 16 vCPUs (AMD EPYC, Intel Xeon)."]}